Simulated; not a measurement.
{"title": "The residual resistivity of Al (fcc) with In on sites of Al, 25.0 for each 100 of all its sites", "composition, at.%": {"Al": 75.0, "In": 25.0}, "the perfect crystal": "Al (fcc), Fm-3m (225)", "series": ["The residual resistivity of Al (fcc) with In on sites of Al", "The residual resistivity of Al (fcc) with defects, about 25 for each 100 of all the crystal's sites", "The residual resistivity of metals with In on sites of the host, about 25 for each 100 of all the crystal's sites"], "method": "The Kubo–Greenwood formula, summed by our own script on the levels and velocities of plane-wave PAW DFT in VASP 6.6.1, in r²SCAN, PBEsol and LDA, all on structures that PBEsol relaxed at 400 eV on 2×2×2 k-points. Each method has one self-consistent run on each cell, on 8 other inequivalent k-points, at 400 eV, with a Gaussian smearing of 0.1 eV and the PBE PAW datasets Al and In. The runs have no spin, and no moments were tried. A periodic cell conducts perfectly by itself, so each one's conductivity, as a mean over directions, was summed with an added scattering rate η of 0.1 to 0.5 eV (a Lorentzian's half width), and fitted to 1/(ρ + aη) + cη. The result is the cells' mean ρ, and the extrapolation is our own. The atoms are at rest, so it leaves out phonons, as well as grain boundaries, surfaces, spin–orbit coupling and localisation beyond the cell.", "structures found by": "Three supercells of different shapes each had 208 Al sites. In each, 52 random Al atoms were replaced by In. Each cell was shaken and relaxed on the learned potential PET-MAD, and PBEsol then relaxed its atoms and its cell. The disorder is frozen in, and wasn't annealed. We didn't calculate whether the crystal would hold so much, or would hold it in this form, so a real film may instead have other defects, clusters or a second phase.", "our tests": "We compared about 680 of our results with about 3 defects for each 100 sites, in PBEsol, with the dilute limit by another method and program, which they needn't match exactly. In hosts with ample carriers, about 530 defects with no spin gave a median of 0.99 times that limit, with four fifths between 0.78 and 1.22 times, and all between 0.3 and 2.5. Another 70 weak scatterers, whose limit is under 5 µΩ·cm, gave 0.8 to 2.3 times, and 34 that were run with spin 0.2 to 1.9. In semimetals and other hosts with few carriers, 46 gave 0.1 to 3.3 times. That leaves out the cases that we call unresolved and ten whose guests lay in another place, and no larger amount was compared. The functionals share these errors, so their spread is no bound on them.", "lab check": "This method narrowly passed its lab check on crystals. r²SCAN (or PBEsol, for three with moments) was off by a factor of 1.32 on average, where our limit for passing is 1.35, against the measured residual resistivities of 21 crystals with 2 to 26% of vacancies or solutes. It gave 0.6 to 1.3 times the measured value, but 3.5 times for one nitride whose perfect crystal is unstable. It put in the right order all ten pairs that differ only in amount, and whose measured values differ by over 20%. None had interstitials or exchanged atoms, and none was of NiAl, TiN, Ru, Mo, Rh or Ir.", "doubts": ["Some of these results are doubtful; see the notes after them."], "results": {"r²SCAN": {"the residual resistivity, in µΩ·cm": 5.7, "the same from each cell alone, µΩ·cm": [6.4, 5.3, 5.5], "the same from η of 0.2 to 0.6 eV, µΩ·cm": 6.1, "the same for the perfect crystal, which should give zero, µΩ·cm": 0.0, "states at the Fermi level, per eV and atom": 0.41, "the perfect crystal's states there": 0.41}, "PBEsol": {"the residual resistivity, in µΩ·cm": 5.3, "the same from each cell alone, µΩ·cm": [6.0, 4.8, 5.1], "the same from η of 0.2 to 0.6 eV, µΩ·cm": 5.6, "the same for the perfect crystal, which should give zero, µΩ·cm": 0.1, "states at the Fermi level, per eV and atom": 0.45, "the perfect crystal's states there": 0.43}, "LDA": {"the residual resistivity, in µΩ·cm": 5.4, "the same from each cell alone, µΩ·cm": [6.2, 4.8, 5.1], "the same from η of 0.2 to 0.6 eV, µΩ·cm": 5.7, "the same for the perfect crystal, which should give zero, µΩ·cm": 0.1, "states at the Fermi level, per eV and atom": 0.45, "the perfect crystal's states there": 0.42}}, "the methods' range, as % of their mean": 7, "the resistivity over the number of defects for each 100 of all the sites, µΩ·cm": {"r²SCAN": 0.23, "PBEsol": 0.21, "LDA": 0.22}, "each element's rough share of the states at the Fermi level within the atoms' spheres, in r²SCAN, %": {"Al": 48, "In": 52}, "the relaxed cells, in PBEsol": {"density, g/cm³": 4.29, "the perfect crystal's density, g/cm³": 2.76, "swelling over the perfect crystal with as many sites, % by volume (unsure by 0.5 points or more)": 16.9, "the largest principal strain of any cell against the perfect crystal, at equal volumes, % (unsure by up to 2 points)": 5.3, "rms move of the atoms from their sites, Å": 0.23, "shortest and typical distance from an atom of the first element to the nearest of the second, Å": {"In–In": [2.9, 3.03], "In–Al": [2.85, 2.93], "Al–Al": [2.68, 2.8]}}, "the first cell": {"vectors, Å": [[4.157, -10.891, 10.52], [4.183, -8.627, -12.55], [14.578, 6.507, -0.043]], "atoms, Å": [["Al", 18.79, -4.25, -10.52], ["Al", 18.71, -6.23, -8.45], ["Al", 16.63, -13.21, -4.2], ["Al", 18.7, -11.18, -4.15], ["Al", 16.64, -15.12, -2.07], ["Al", 18.76, -13.23, -2.12], ["Al", 20.89, -11.15, -2.07], ["Al", 12.54, -6.15, -10.51], ["Al", 14.6, -4.17, -10.49], ["Al", 16.73, -2.25, -10.54], ["Al", 10.35, -10.8, -8.43], ["Al", 14.69, -6.21, -8.54], ["Al", 16.67, -4.21, -8.49], ["Al", 10.47, -12.99, -6.33], ["Al", 14.77, -8.82, -6.2], ["Al", 16.61, -6.31, -6.5], ["Al", 18.67, -4.3, -6.45], ["Al", 10.22, -15.04, -4.19], ["Al", 12.62, -13.05, -4.17], ["Al", 14.53, -10.92, -4.19], ["Al", 16.69, -8.89, -4.19], ["Al", 18.6, -6.35, -4.42], ["Al", 10.37, -17.49, -2.02], ["Al", 14.55, -13.14, -2.09], ["Al", 16.61, -13.14, 0.09], ["Al", 20.89, -9.01, 0.02], ["Al", 6.19, -8.69, -10.48], ["Al", 10.51, -4.2, -10.51], ["Al", 6.21, -10.76, -8.43], ["Al", 8.24, -8.76, -8.36], ["Al", 10.57, -6.28, -8.53], ["Al", 12.53, -4.19, -8.42], ["Al", 14.58, -2.2, -8.39], ["Al", 16.69, -0.18, -8.46], ["Al", 6.24, -12.8, -6.46], ["Al", 8.32, -10.83, -6.44], ["Al", 10.38, -8.6, -6.51], ["Al", 14.65, -4.2, -6.47], ["Al", 16.66, -2.19, -6.45], ["Al", 8.28, -12.87, -4.4], ["Al", 12.55, -8.74, -4.18], ["Al", 16.65, -4.25, -4.44], ["Al", 8.33, -15.49, -2.0], ["Al", 12.72, -10.91, -2.03], ["Al", 14.6, -8.85, -2.11], ["Al", 16.85, -6.74, -2.1], ["Al", 8.28, -17.56, 0.04], ["Al", 10.24, -15.46, 0.13], ["Al", 12.72, -12.92, 0.06], ["Al", 14.61, -10.84, 0.15], ["Al", 16.65, -8.81, 0.04], ["Al", 18.96, -6.8, -0.06], ["Al", 14.66, -12.94, 2.08], ["Al", 16.62, -10.91, 2.18], ["Al", 18.74, -8.94, 2.04], ["Al", 4.12, -8.74, -8.45], ["Al", 6.06, -6.67, -8.4], ["Al", 8.46, -4.13, -8.61], ["Al", 6.13, -8.79, -6.46], ["Al", 10.46, -4.14, -6.47], ["Al", 12.48, -2.08, -6.41], ["Al", 14.55, -0.08, -6.47], ["Al", 6.16, -10.88, -4.48], ["Al", 10.36, -6.35, -4.46], ["Al", 14.64, -2.09, -4.47], ["Al", 16.64, -0.09, -4.46], ["Al", 6.29, -13.17, -2.46], ["Al", 10.58, -8.85, -1.98], ["Al", 14.79, -4.31, -2.19], ["Al", 12.61, -8.8, 0.05], ["Al", 8.25, -15.54, 2.17], ["Al", 12.64, -10.72, 2.21], ["Al", 14.68, -8.85, 2.23], ["Al", 18.69, -4.15, 2.48], ["Al", 14.61, -10.81, 4.28], ["Al", 16.65, -8.87, 4.27], ["Al", 4.08, -6.69, -6.43], ["Al", 6.15, -4.3, -6.39], ["Al", 4.13, -8.76, -4.43], ["Al", 8.41, -4.16, -4.34], ["Al", 10.42, -2.02, -4.32], ["Al", 12.59, -0.03, -4.4], ["Al", 14.69, 2.0, -4.33], ["Al", 10.21, -4.0, -2.2], ["Al", 14.71, 0.12, -2.33], ["Al", 5.97, -10.81, 0.47], ["Al", 10.44, -6.73, 0.3], ["Al", 14.54, -2.17, 0.13], ["Al", 8.28, -10.8, 2.34], ["Al", 10.5, -8.78, 2.33], ["Al", 16.65, -2.03, 2.19], ["Al", 8.38, -12.74, 4.39], ["Al", 10.41, -10.76, 4.37], ["Al", 12.49, -8.78, 4.38], ["Al", 14.62, -6.69, 4.38], ["Al", 16.56, -4.49, 4.35], ["Al", 14.55, -8.72, 6.26], ["Al", 16.55, -6.6, 6.35], ["Al", 16.59, 1.82, -6.49], ["Al", 6.23, -1.98, -4.15], ["Al", 8.31, 0.13, -4.15], ["Al", 3.88, -6.24, -2.28], ["Al", 8.33, -2.0, -2.29], ["Al", 14.63, 4.41, -2.01], ["Al", 4.24, -8.52, 0.49], ["Al", 6.27, -6.39, 0.37], ["Al", 8.48, -4.52, 0.22], ["Al", 10.12, -2.29, 0.08], ["Al", 12.83, 0.14, -0.12], ["Al", 14.67, 2.39, 0.03], ["Al", 6.14, -8.59, 2.45], ["Al", 8.41, -6.42, 2.27], ["Al", 10.45, -4.42, 2.32], ["Al", 12.33, -2.25, 2.04], ["Al", 6.3, -10.83, 4.34], ["Al", 10.44, -6.5, 4.39], ["Al", 12.45, -4.49, 4.42], ["Al", 16.7, 0.38, 4.08], ["Al", 6.33, -12.86, 6.53], ["Al", 8.35, -10.82, 6.47], ["Al", 10.43, -8.67, 6.45], ["Al", 12.49, -6.63, 6.32], ["Al", 14.51, -4.59, 6.37], ["Al", 16.48, -2.56, 6.51], ["Al", 12.49, -8.58, 8.38], ["Al", 14.5, -6.57, 8.37], ["Al", 16.59, -4.57, 8.5], ["Al", 1.93, -4.13, -2.14], ["Al", 4.2, -1.95, -2.06], ["Al", 6.25, 0.12, -2.14], ["Al", 10.42, 2.5, 0.0], ["Al", 12.54, 4.4, 0.01], ["Al", 4.2, -6.33, 2.26], ["Al", 6.34, -4.3, 2.26], ["Al", 8.43, -2.46, 2.33], ["Al", 12.54, 2.46, 2.0], ["Al", 6.27, -6.31, 4.19], ["Al", 8.4, -4.47, 4.3], ["Al", 10.65, -2.32, 4.25], ["Al", 12.28, 0.12, 4.28], ["Al", 8.36, -6.42, 6.49], ["Al", 10.45, -4.47, 6.38], ["Al", 12.42, -2.44, 6.48], ["Al", 6.33, -10.89, 8.61], ["Al", 8.4, -8.76, 8.49], ["Al", 10.45, -6.58, 8.39], ["Al", 2.11, -2.05, 0.01], ["Al", 4.2, 0.03, 0.0], ["Al", 6.3, 2.27, -0.05], ["Al", 2.07, -4.12, 2.15], ["Al", 4.08, -2.03, 2.13], ["Al", 6.14, 0.01, 2.21], ["Al", 4.18, -4.14, 4.08], ["Al", 4.21, -6.09, 6.08], ["Al", 4.16, -8.94, 8.66], ["Al", 14.59, 6.4, -0.01], ["In", 18.72, -8.54, -6.31], ["In", 21.1, -8.83, -4.44], ["In", 12.68, -8.6, -8.61], ["In", 12.55, -10.8, -6.4], ["In", 12.42, -15.23, -2.05], ["In", 16.57, -11.04, -2.09], ["In", 18.92, -8.84, -2.27], ["In", 18.73, -11.05, 0.0], ["In", 8.31, -6.52, -10.37], ["In", 12.61, -6.54, -6.36], ["In", 10.46, -10.86, -4.17], ["In", 14.79, -6.59, -4.17], ["In", 10.36, -13.07, -2.03], ["In", 18.91, -4.48, -2.15], ["In", 8.34, -6.32, -6.62], ["In", 8.33, -8.62, -4.34], ["In", 12.52, -4.22, -4.26], ["In", 7.97, -10.7, -2.05], ["In", 12.26, -6.53, -2.19], ["In", 16.73, -2.14, -2.2], ["In", 8.03, -13.12, -0.11], ["In", 10.48, -10.87, 0.15], ["In", 14.62, -6.58, -0.16], ["In", 16.87, -4.3, 0.08], ["In", 10.23, -13.17, 2.05], ["In", 16.78, -6.65, 2.13], ["In", 18.79, -6.68, 4.38], ["In", 8.28, -2.05, -6.36], ["In", 6.17, -6.47, -4.35], ["In", 5.89, -8.34, -1.9], ["In", 8.62, -6.51, -2.04], ["In", 12.66, -2.06, -2.11], ["In", 8.2, -8.69, 0.27], ["In", 12.3, -4.35, -0.08], ["In", 16.58, 0.04, 0.01], ["In", 6.28, -13.17, 2.3], ["In", 12.58, -6.67, 2.26], ["In", 14.55, -4.34, 2.19], ["In", 18.72, -4.4, 6.43], ["In", 4.01, -4.17, -4.36], ["In", 6.37, -4.32, -2.12], ["In", 10.47, 0.07, -2.05], ["In", 12.6, 2.25, -2.15], ["In", 14.43, 0.09, 2.25], ["In", 8.33, -8.56, 4.36], ["In", 14.48, -2.21, 4.35], ["In", 4.14, -4.27, 0.0], ["In", 6.4, -2.15, 0.1], ["In", 8.29, 0.17, 0.09], ["In", 10.68, 0.13, 1.85], ["In", 3.9, -8.46, 4.48], ["In", 6.19, -8.56, 6.51]]}, "notes_on_the_results": {"doubts": ["A cell changed its shape by 5%, which a film's surroundings might not allow."]}, "run_times": ["relaxations with the learned potential PET-MAD, and not DFT, 4 runs (208 atoms): 43 to 50 s each on 4 vCPUs (AMD EPYC).", "PBEsol relaxation, in VASP, 5 runs (208 atoms): 217 to 1,572 s each on 32 vCPUs (AMD EPYC, Intel Xeon).", "r²SCAN single point with optical matrix elements, in VASP, 6 runs (208 atoms): 614 to 1,629 s each on 32 vCPUs (AMD EPYC, Intel Xeon).", "PBEsol single point with optical matrix elements, in VASP, 6 runs (208 atoms): 307 to 1,371 s each on 32 vCPUs (AMD EPYC, Intel Xeon).", "LDA single point with optical matrix elements, in VASP, 6 runs (208 atoms): 200 to 952 s each on 32 vCPUs (AMD EPYC)."]}